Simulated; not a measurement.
{"formula": "PuTe3", "space_group": "Cmcm", "property": "relaxed structure and formation energy", "method": {"name": "r²SCAN+rVV10", "program": "dft", "known_error": "On compounds of Pa to Cm in our tests, with or without rVV10, it missed over 50 measured formation enthalpies by 0.07 to 0.08 eV per atom and 147 volumes by 2.2% on average."}, "notes": ["A learned potential took the relaxation's first steps, and DFT finished it. No distortion of lower symmetry was looked for, except any that an order of spins or orbitals brings, so the crystal may be unstable against one.", "The values with spin–orbit coupling rest on a further run, with no atom moved and the spins started along c. All the others leave it out. With Pa to Cm we haven't tested the coupling's effect on the formation energy against measurement, and it can differ much between functionals and between programs.", "The hull is built from a list of measured and predicted phases of these elements, in the same method. Most of those were relaxed by a learned potential and then loosely by DFT, which in a few left the potential's cell as it was.", "In our tests the cohesive energies of Th to Cm missed by up to 1 eV per atom.", "The density takes Pu's mass number as 244.", "The states at the Fermi level are averaged over about 0.1 eV.", "A label such as Te1 counts that element's sites, in the structure's order.", "A partly filled 5f shell has several states in r²SCAN, and a calculation can end in one that is up to 0.1 eV per atom above the lowest, with another gap and another ranking of the magnetic orders. In our tests, r²SCAN's volumes for metals with moments on plutonium ran from 6% too small to 10% too large.", "The moments on plutonium are the spins alone, without the orbital moment, which opposes the spin and is usually as large or larger. The real moments on plutonium, and their order, may be quite different, and in many such metals they vanish. With five 5f electrons plutonium's real moment is about 1 μB at most, and with six it is zero, so a larger spin here doesn't mean a larger real moment.", "Plutonium has no stable isotope, so this crystal is radioactive.", "DFT can miss strong correlation in the 5f bands of plutonium, so the real states at the Fermi level may be quite different.", "r²SCAN+rVV10 can give a metal moments that are too large, or that the real one lacks, and can choose the wrong order."], "caution": "Some of these results are doubtful; see the notes after them.", "values": {"formation_energy_eV_per_atom": -0.962, "energy_above_hull_meV_per_atom": 0, "cohesive_energy_eV_per_atom": 3.77, "band_gap_eV": 0.0, "states_at_fermi_level_per_eV_per_atom": 0.4, "unenhanced_sommerfeld_coefficient_mJ_per_K2_per_mol_of_atoms": 0.94, "density_g_per_cm3": 8.54, "volume_Å3_per_atom": 30.48, "magnetic_order": "ferromagnetic", "kind_of_order_is_decided_in_this_method": false, "net_moment_μB_per_formula_unit": 4.83, "formation_energy_with_spin_orbit_eV_per_atom": -0.922, "band_gap_with_spin_orbit_eV": 0.0, "states_at_fermi_level_with_spin_orbit_per_eV_per_atom": 0.65, "dimensions_of_bonding": 2, "is_polar": false, "nearest_neighbours_Å": {"Te–Te": 3.08, "Pu–Te": 3.2}, "neighbours": {"Pu": "9 Te at 3.20 to 3.33 Å", "Te1": "5 Pu (4 at 3.20 and 1 at 3.26 Å)", "Te2": "4 Te at 3.08 Å and 2 Pu at 3.31 Å", "Te3": "4 Te at 3.08 Å and 2 Pu at 3.33 Å"}, "lowest_mixture_of_other_formulas": [{"formula": "Pu2Te5", "space_group": "Cmcm", "share_of_atoms": 0.875, "formation_energy_eV_per_atom": -1.08, "structure_is_by_analogy": true}, {"formula": "Te", "share_of_atoms": 0.125}], "energy_above_that_mixture_meV_per_atom": -17}, "structure": {"cell": {"a": 4.348, "b": 25.635, "c": 4.375}, "sites": [["Pu", "4c", 0, 0.17, 0.25], ["Te", "4c", 0, 0.297, 0.25], ["Te", "4c", 0, 0.5726, 0.25], ["Te", "4c", 0, 0.9278, 0.25]], "relaxed_in": "r²SCAN+rVV10", "before_relaxation": {"source": "a calculated one from the Materials Project", "space_group": "Cmcm", "cell": {"a": 4.384, "b": 26.156, "c": 4.374}, "sites": [["Pu", "4c", 0, 0.1708, 0.25], ["Te", "4c", 0, 0.2962, 0.25], ["Te", "4c", 0, 0.5752, 0.25], ["Te", "4c", 0, 0.9255, 0.25]]}}, "notes_on_the_results": {"notes": ["Through its 9 Te, Pu shares faces with 4 Pu, edges with 4 Pu, and corners with 4 Pu.", "The strongest bonds, judged by their lengths, form layers, and the shortest contact between those is Te–Te at 4.30 Å.", "The formation energy is relative to distorted δ-Pu (not its usual form, antiferromagnetic in r²SCAN+rVV10, unlike the real metal) and trigonal Te.", "Another structure of this formula, one built by analogy with a form of UTe₃, in space group P2_1/m, lies 118 meV per atom above the crystal.", "The relaxed crystal is itself among the listed phases, one from the Materials Project, and the Materials Project or the COD lists a sample in its space group.", "The magnetic order is undecided, since the lowest states are too close to rank with confidence.", "Spin–orbit coupling's change in the states at the Fermi level is so large that it may come from a sharp peak in the density of states, and is then unreliable."]}, "run_times": {"relaxation_and_ground_state": ["r²SCAN+rVV10 single point (8 atoms, 42 k-points, spin-polarised): 82 s on 4 vCPUs (AMD EPYC).", "r²SCAN+rVV10 single point, 12 runs (spin-polarised, light settings): from 16 s (8 atoms, 200 k-points) to 6.2 min (16 atoms, 135 k-points) on 16 vCPUs, summing to 24 min.", "r²SCAN+rVV10 single point (32 atoms, 80 k-points, spin-polarised, light settings): 13 min on 32 vCPUs (AMD EPYC).", "r²SCAN+rVV10 relaxation, 4 runs (spin-polarised): from 3.4 min (8 atoms, 144 k-points, 10 steps) to 13 min (16 atoms, 240 k-points, 6 steps) on 16 vCPUs, summing to 32 min.", "r²SCAN+rVV10 single point with band energies (8 atoms, 480 k-points, bands at 177 k-points, spin-polarised): 88 s on 16 vCPUs (AMD EPYC).", "r²SCAN+rVV10 single point with density of states (8 atoms, 100 k-points, 800-point k-mesh for the density of states, spin-polarised): 39 s on 16 vCPUs (AMD EPYC).", "r²SCAN+rVV10+SOC single point with density of states (8 atoms, 100 k-points, 800-point k-mesh for the density of states): 5.0 min on 16 vCPUs (AMD EPYC).", "Together these used 24 vCPU-hours."]}}